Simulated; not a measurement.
{"formula": "La3YAu4", "space_group": "P4/mmm", "property": "relaxed structure and formation energy", "method": {"name": "r²SCAN", "program": "our DFT code", "known_error": "On alloys and other crystals with few anions or none in our tests, it missed measured formation enthalpies by 0.05 eV per atom and volumes by 1.5% on average. Its competing phases and elements may have used any of our builds. Put on one zero, their energies agreed within 0.13 meV per atom in nine of ten, but about one magnetic run in fifty ended in another state."}, "notes": ["A learned potential took the relaxation's first steps, and DFT finished it. No distortion of lower symmetry was looked for, except any that an order of spins or orbitals brings, so the crystal may be unstable against one.", "The values with spin–orbit coupling rest on a further run, with no atom moved. All the others leave it out. In our tests on six compounds, our DFT code and VASP differed by 0.01 eV per atom on average in the coupling's effect on the formation energy.", "The hull is built from a list of measured and predicted phases of these elements, in the same method. Most of those were relaxed by a learned potential and then loosely by DFT, which in a few left the potential's cell as it was.", "In our tests the cohesive energies of 22 transition metals missed by 0.4 eV per atom on average, and a compound carries its elements' errors in proportion.", "The states at the Fermi level are averaged over about 0.1 eV.", "A label such as La1 counts that element's sites, in the structure's order.", "The formation energy is relative to double hcp La, hcp Y (ferromagnetic in r²SCAN, unlike the real metal; the moments lower that metal by about 40 meV per Y atom) and fcc Au.", "Our list of phases has no other structure of this formula, so none was compared."], "structure": {"cell": {"a": 3.706, "c": 15.04}, "sites": [["La", "1a", 0, 0, 0], ["La", "2g", 0, 0, 0.256], ["Y", "1b", 0, 0, 0.5], ["Au", "2h", 0.5, 0.5, 0.1272], ["Au", "2h", 0.5, 0.5, 0.391]], "relaxed_in": "r²SCAN", "before_relaxation": {"source": "a calculated one from the Alexandria database", "space_group": "P4/mmm", "cell": {"a": 3.716, "c": 15.1}, "sites": [["La", "1a", 0, 0, 0], ["La", "2g", 0, 0, 0.2549], ["Y", "1b", 0, 0, 0.5], ["Au", "2h", 0.5, 0.5, 0.1269], ["Au", "2h", 0.5, 0.5, 0.3894]]}}, "values": {"formation_energy_eV_per_atom": -0.851, "energy_above_hull_meV_per_atom": 63, "cohesive_energy_eV_per_atom": 4.55, "band_gap_eV": 0.0, "states_at_fermi_level_per_eV_per_atom": 0.74, "unenhanced_sommerfeld_coefficient_mJ_per_K2_per_mol_of_atoms": 1.75, "density_g_per_cm3": 10.4, "volume_Å3_per_atom": 25.82, "magnetic_order": "none", "formation_energy_with_spin_orbit_eV_per_atom": -0.872, "band_gap_with_spin_orbit_eV": 0.0, "states_at_fermi_level_with_spin_orbit_per_eV_per_atom": 0.68, "dimensions_of_bonding": 3, "is_polar": false, "nearest_neighbours_Å": {"Y–Au": 3.09, "La–Au": 3.24}, "neighbours": {"La1": "8 Au at 3.24 Å and 6 La (4 at 3.71 and 2 at 3.85 Å)", "La2": "8 Au (4 at 3.26 and 4 at 3.31 Å), 1 Y at 3.67 Å and 5 La (4 at 3.71 and 1 at 3.85 Å)", "Y": "8 Au at 3.09 Å and 2 La at 3.67 Å", "Au1": "8 La (4 at 3.24 and 4 at 3.26 Å)", "Au2": "4 Y at 3.09 Å, 1 Au at 3.28 Å and 4 La at 3.31 Å"}, "shortest_distances_of_other_pairs_Å": {"Y–Y": 3.71}, "lowest_mixture_of_other_formulas": [{"formula": "LaAu", "space_group": "Cmcm", "share_of_atoms": 0.75, "formation_energy_eV_per_atom": -0.9, "structure_is_from": "the Materials Project"}, {"formula": "YAu", "space_group": "Cmcm", "share_of_atoms": 0.25, "formation_energy_eV_per_atom": -0.957, "structure_is_from": "the Materials Project"}], "energy_above_that_mixture_meV_per_atom": 63}, "notes_on_the_results": {"notes": ["No lower state came from starting with parallel or opposed spins."]}, "run_times": {"relaxation_and_ground_state": ["The learned potential PET-MAD, first guess at the structure, which DFT may not use (8 atoms): 8 s on 4 vCPUs (AMD EPYC).", "Our DFT code, r²SCAN single point, 12 runs: from 8 s (8 atoms, 200 k-points, light settings) to 30 s (16 atoms, 98 k-points, spin-polarised, light settings) on 4 vCPUs (AMD EPYC), summing to 3.3 min.", "Our DFT code, r²SCAN single point (16 atoms, 128 k-points, spin-polarised, light settings): 17 s on 16 vCPUs (AMD EPYC).", "Our DFT code, r²SCAN relaxation (8 atoms, 196 k-points, 4 steps): 12 s on 4 vCPUs (AMD EPYC).", "Our DFT code, r²SCAN relaxation (8 atoms, 484 k-points, 4 steps): 15 s on 16 vCPUs (Intel Xeon).", "Our DFT code, r²SCAN single point with band energies (8 atoms, 256 k-points, bands at 123 k-points): 12 s on 16 vCPUs (AMD EPYC).", "Our DFT code, r²SCAN single point with density of states (8 atoms, 98 k-points, 784-point k-mesh for the density of states): 21 s on 4 vCPUs (AMD EPYC).", "Our DFT code, r²SCAN+SOC single point with density of states (8 atoms, 98 k-points, 784-point k-mesh for the density of states): 20 s on 16 vCPUs (AMD EPYC).", "Together these used 33 vCPU-minutes."]}}